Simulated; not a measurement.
{"formula": "MoOCl4", "space_group": "P-1", "property": "Bader charges", "method": {"name": "r²SCAN+rVV10, with Bader's analysis of the density", "program": "our DFT code", "known_error": "In our tests on over 100 crystals, our DFT code's and VASP's mean charges of an element differed by 0.01 e in the median, and by about 0.3 e at most, in perchlorates, where our DFT code's match a calculation with all the electrons."}, "notes": ["Sites are numbered by element in the order of the structure's list, and are given only where an element's atoms differ by 0.05 e or more.", "A Bader charge is not an oxidation state: in a salt it's usually smaller, and in an alloy it also counts how the atoms share the space.", "Our own script averages the atoms' charges, and gives any maximum of the density on a bond between two like atoms of a non-metal or metalloid to those atoms.", "The remaining notes are on the crystal's structure and ground state.", "Another structure of this formula may hold other molecules, as an isomer does, and then isn't a form of the same compound."], "caution": "The crystal's structure or ground state is in some doubt; see the notes after the results.", "values": {"mean_charges_e": {"Mo": 2.38, "O": -0.66, "Cl": -0.43}, "charges_of_unlike_sites_e": {"Cl1": -0.4, "Cl2": -0.51, "Cl3": -0.41, "Cl4": -0.4}, "mean_basin_volumes_Å3": {"Mo": 10.8, "O": 16.6, "Cl": 28.1}}, "structure": {"cell": {"a": 6.105, "b": 7.2, "c": 6.905, "alpha": 103.86, "beta": 91.25, "gamma": 107.65}, "sites": [["Mo", "2i", 0.0749, 0.2235, 0.273], ["O", "2i", 0.0008, 0.278, 0.5033], ["Cl", "2i", 0.1753, 0.6722, 0.892], ["Cl", "2i", 0.1899, 0.1062, 0.8514], ["Cl", "2i", 0.3411, 0.0682, 0.3186], ["Cl", "2i", 0.366, 0.5072, 0.2682]], "relaxed_in": "r²SCAN+rVV10", "starting_structure": "a calculated one from the Materials Project"}, "ground_state": {"method": "r²SCAN+rVV10", "program": "our DFT code", "energy_above_hull_meV_per_atom": 16, "magnetic_order": "none"}, "notes_on_the_results": {"notes": ["The remaining notes are on the crystal's structure and ground state.", "The crystal lies 16 meV per atom above another structure of this formula, one from our own calculations in space group I4.", "In our tests on crystals of molecules, so narrow a gap in r²SCAN+rVV10 was typically 25 to 40% narrower than HSE06's."]}, "run_times": {"this_property": ["Our DFT code, r²SCAN+rVV10 single point with Bader charges (12 atoms, 150 k-points): 25 s on 16 vCPUs (Intel Xeon)."]}}